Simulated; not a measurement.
{"formula": "Ir2Al2Si", "space_group": "P-3m1", "property": "Mössbauer parameters", "of": {"nucleus": "193Ir"}, "method": {"name": "r²SCAN", "program": "dft", "known_error": "These runs use's own PAW data, which differ from the ground state's."}, "notes": ["Spin–orbit coupling is left out, which can move the gradients at and beside Ir. In our tests it moved some heavy elements' by next to nothing, and Bi's in Bi₂Se₃ by over half."], "structure": {"cell": {"a": 4.076, "c": 5.216}, "sites": [["Ir", "2d", "1/3", "2/3", 0.1532], ["Al", "2d", "1/3", "2/3", 0.6353], ["Si", "1a", 0, 0, 0]], "relaxed_in": "r²SCAN", "starting_structure": "a calculated one from the Alexandria database"}, "values": {"sites": {"Ir": {"isomer_shift_mm_per_s": 0.41, "quadrupole_splitting_mm_per_s": -0.95, "Vzz_1e21_V_per_m2": -6.15, "asymmetry": 0, "Vzz_axis": "along c (towards a neighbouring Al)"}}}, "ground_state": {"method": "r²SCAN", "program": "dft", "energy_above_hull_meV_per_atom": 60, "magnetic_order": "none"}, "notes_on_the_results": {"notes": ["The parameters are for atoms at rest. Velocities are for the γ ray of 73 keV. The splitting has the sign of eQVzz, for the ground level's tabulated quadrupole moment Q of +751 mb (Stone, IAEA, INDC(NDS)-0833, 2021).", "At Ir, a coarser mesh of k-points changes the quadrupole splitting by 0.05 mm/s.", "By Löwdin's projections in the DFT code, Ir's d orbitals hold 8.20 electrons, and dxy + dx²−y² − (dxz + dyz)/2 − dz² is −0.06, with z along the axis of Vzz. These counts move charge from anions to cations, so they compare only between sites with like neighbours, and to about 0.03 electron. A positive imbalance makes Vzz more positive, but uneven p orbitals, which aren't counted, often outweigh it.", "The isomer shift is against Ir metal, from the density at the nucleus by a straight line that is fitted to the measured shifts of 7 sites. So few sites make the known error itself unsure, and five of them are complex ions, which we calculated in salts of our own choice."]}, "run_times": {"this_property": ["r²SCAN single point with electric field gradients (5 atoms, 6,174 k-points): 24 s on 4 vCPUs (Intel Xeon).", "r²SCAN single point with electric field gradients on a coarser k-mesh as a check (5 atoms, 2,916 k-points): 40 s on 4 vCPUs (Intel Xeon).", "r²SCAN single point (5 atoms, 1,152 k-points): 9 s on 4 vCPUs (AMD EPYC).", "Together these used 4.9 vCPU-minutes."]}}